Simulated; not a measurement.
{"formula": "Dy", "space_group": "P6_3/mmc", "property": "relaxed structure and ground state", "method": {"name": "r²SCAN", "program": "VASP 6.6.1", "in_general": "The crystal is relaxed with density functional theory in VASP, a plane-wave PAW code, using r²SCAN, a meta-GGA functional, with spin. DFT starts from a learned potential's guess (PET-MAD or PET-OMat) where that lies near the starting structure, and from the starting structure too where the guess goes far. A few collinear magnetic orders are tried wherever a moment survives, and the relaxation keeps the starting symmetry unless such an order lowers it. All this is at 0 K, for perfectly ordered crystals, without zero-point energy, spin–orbit coupling, a Hubbard U or long-range dispersion forces. VASP gives the energies, forces and stresses, and our own optimiser moves the atoms and the cell, with the stress corrected for the finite cutoff.", "caveats": ["Holding 4f in the core leaves false steps in formation energy. Beyond La's own error against measurement, our sesquioxides in plain r²SCAN are bound too weakly by 0.4 eV for each Pr, 0.2 for Nd and 0.1 for Sm, Gd or Lu, and too strongly by 0.1 for Tb to Er and 0.25 for Tm.", "The steps are smaller in halides and alloys. The energy above competing phases mostly cancels these steps. A frozen 4f shell overstates the lanthanides' contraction. In our r²SCAN tests against measured cells, insulators' volumes were typically 2% too large with Pr or Nd and 1 to 2% too small with Dy to Tm, against 0.5% too large with Y, La or Lu.", "Our PAW files hold the 4f electrons of Dy in the core, as those of a trivalent ion, so its 4f moments and levels are left out unless a method treats that shell by name."]}, "notes": ["Dy is calculated as trivalent, with its 4f electrons held in the core, so their moment and levels are left out.", "Holding 4f in the core leaves false steps in formation energy. Beyond La's own error against measurement, our sesquioxides in plain r²SCAN are bound too weakly by 0.4 eV for each Pr, 0.2 for Nd and 0.1 for Sm, Gd or Lu, and too strongly by 0.1 for Tb to Er and 0.25 for Tm. The steps are smaller in halides and alloys. The energy above competing phases mostly cancels these steps. A frozen 4f shell overstates the lanthanides' contraction. In our r²SCAN tests against measured cells, insulators' volumes were typically 2% too large with Pr or Nd and 1 to 2% too small with Dy to Tm, against 0.5% too large with Y, La or Lu."], "values": {"volume_Å3_per_atom": 32.4, "density_g_per_cm3": 8.33, "formation_energy_eV_per_atom": 0.0, "band_gap_eV": 0.0, "magnetic_order_without_4f_moments": "ferromagnetic", "net_spin_moment_without_4f_moments_μB_per_formula_unit": 0.6, "largest_atomic_spin_moment_without_4f_moments_μB": 0.35}, "structure": {"cell": {"a": 3.604, "c": 5.759}, "sites": [["Dy", "2c", "1/3", "2/3", 0.25]], "relaxed_in": "r²SCAN", "starting_structure": "a measured one from the Crystallography Open Database", "before_relaxation": {"space_group": "P6_3/mmc", "cell": {"a": 3.59, "c": 5.647}, "sites": [["Dy", "2c", "1/3", "2/3", 0.25]]}}, "measured": ["Measured at an unlisted temperature: a = 3.590 Å and c = 5.647 Å (Spedding et al., Acta Crystallographica, 1956; COD 9010993). The relaxed volume is 2.8% larger."], "notes_on_the_results": {"notes": ["Relaxed Dy: space group P6_3/mmc, 2 atoms in the primitive cell, 32.40 Å³ per atom, 8.33 g/cm³", "Neighbours: Dy has 12 Dy (6 at 3.55 and 6 at 3.60 Å) [anticuboctahedron].", "Formation energy: 0.000 eV per atom, from hcp Dy (space group P6_3/mmc, with weak ferromagnetic 5d moments in r²SCAN; another order or stacking of that metal may lie slightly lower).", "Magnetism: undecided, since the lowest states are too close to rank with confidence. One has opposed spins and no net moment, and the results here are for another, which is ferromagnetic, with a net moment of 0.60 μB per formula unit (μ₀M = 0.216 T). The moments within atomic spheres, whose radii are about 0.4 of each atom's shortest bond and so grow with it, are Dy 0.35 μB. Dy's 4f moment is left out, since its 4f electrons are held in the core.", "This is the lowest state found from seven collinear starts. On the structure relaxed from parallel spins, rougher runs with fewer k-points give the states these energies in meV per Dy, by the share of Dy–Dy pairs that are opposed: parallel, 0; half at 3.56 Å (0.2 μB on Dy), +1.2; no moments, +27. With each relaxed and with the full k-points, the best other state lies 1.4 meV per Dy higher.", "Band gap (r²SCAN): none, so it is a metal. The density of states at the Fermi level, averaged over about 0.1 eV, is 0.87 per eV per atom. Its spin polarisation is 1%, in favour of the minority spin."]}, "run_times": {"this_calculation": ["VASP, r²SCAN single point, 10 runs (light settings): from 18 s (2 atoms, 100 k-points, spin-polarised) to 1.9 min (4 atoms, 378 k-points, spin-polarised) on 4 vCPUs (Intel Xeon), summing to 9.3 min.", "VASP, r²SCAN single point (4 atoms, 576 k-points, spin-polarised, light settings): 18 min on 16 vCPUs (AMD EPYC).", "The learned potential PET-OMat, finite-difference Hessian to precondition DFT's relaxation, 5 runs: from 9 s (2 atoms) to 13 s (4 atoms) on 4 vCPUs (AMD EPYC), summing to 57 s.", "VASP, r²SCAN relaxation (2 atoms, 847 k-points, spin-polarised, 4 steps): 2.9 min on 4 vCPUs (Intel Xeon).", "VASP, r²SCAN relaxation, 5 runs (spin-polarised): from 1.8 min (4 atoms, 192 k-points, 4 steps) to 11 min (4 atoms, 1,125 k-points, 4 steps) on 16 vCPUs, summing to 22 min.", "VASP, r²SCAN single point with band energies (2 atoms, 2,250 k-points, bands at 155 k-points, spin-polarised): 87 s on 16 vCPUs (AMD EPYC).", "Together these used 12 vCPU-hours."]}}